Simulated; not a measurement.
{"formula": "Na2PdPb", "space_group": "C2/m", "property": "electric field gradients and quadrupole couplings", "method": {"name": "r²SCAN", "program": "our DFT code", "known_error": "In our tests on 74 crystals, 83 quadrupole couplings of various elements lay typically 10% from the measured ones, and within 25% four times in five, though small ones can be far off."}, "notes": ["The gradients are for atoms at rest. Vzz is the tensor's principal value of largest size. A coupling is the size of eQVzz/h, for the isotope's tabulated quadrupole moment Q (Stone, IAEA, INDC(NDS)-0833, 2021). A site's number counts its element's sites in the structure's order.", "Spin–orbit coupling is left out, which can move the gradients at and beside Pb. In our tests it moved some heavy elements' by next to nothing, and Bi's in Bi₂Se₃ by over half.", "The gradient at Pd is what is left of large parts that cancel. In our repeats of gradients over 0.3 × 10²¹ V/m² that passed our other checks, our DFT code's and VASP's sizes differed by over a quarter at 3 of 36 sites of Pd and 12 of 55 of Pt.", "We haven't compared a gradient at Pb with measurement, so the known error doesn't cover it."], "caution": "Some of these results are doubtful; see the notes after them.", "structure": {"cell": {"a": 11.098, "b": 4.933, "c": 8.303, "beta": 115.98}, "sites": [["Na", "2a", 0, 0, 0], ["Na", "2c", 0, 0, 0.5], ["Na", "4i", 0.3662, 0, 0.1809], ["Pd", "4i", 0.2206, 0, 0.3954], ["Pb", "4i", 0.3216, 0, 0.7599]], "relaxed_in": "r²SCAN", "starting_structure": "a calculated one from the Alexandria database"}, "values": {"sites": {"Na1": {"Vzz_1e21_V_per_m2": 1.44, "asymmetry": 0.79, "Vzz_axis": "at 88° to its shortest bond (to Pd)", "isotope": "23Na", "quadrupole_coupling_size_MHz": 3.62, "highest_NQR_line_MHz": 1.99}, "Na2": {"Vzz_1e21_V_per_m2": -1.48, "asymmetry": 0.19, "Vzz_axis": "along a", "isotope": "23Na", "quadrupole_coupling_size_MHz": 3.71, "highest_NQR_line_MHz": 1.87}, "Na3": {"Vzz_1e21_V_per_m2": -1.07, "asymmetry": 0.06, "Vzz_axis": "towards a neighbouring Pd", "isotope": "23Na", "quadrupole_coupling_size_MHz": 2.7, "highest_NQR_line_MHz": 1.35}, "Pd": {"Vzz_1e21_V_per_m2": -7.3, "asymmetry": 0.29, "isotope": "105Pd", "quadrupole_coupling_size_MHz": 117, "highest_NQR_line_MHz": 34.4}, "Pb": {"Vzz_1e21_V_per_m2": -34.6, "asymmetry": 0.71}}}, "ground_state": {"method": "r²SCAN", "program": "our DFT code", "energy_above_hull_meV_per_atom": 22, "magnetic_order": "none"}, "notes_on_the_results": {"notes": ["At Pd and Pb, a coarser mesh of k-points may change the gradient by up to a quarter, or by 0.04 × 10²¹ V/m² where it is small.", "The remaining notes are on the crystal's structure and ground state.", "Learned potentials relaxed some other structures of this formula and put them higher, and DFT didn't calculate them, so one may still be lower."]}, "run_times": {"this_property": ["Our DFT code, r²SCAN single point with electric field gradients, 2 runs (8 atoms): 13 s (1,944 k-points) and 56 s (945 k-points) on 16 vCPUs."]}}